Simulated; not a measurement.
{"formula": "La3Cu2AmO8", "space_group": "P4mm", "property": "Bader charges", "method": {"name": "r²SCAN+U (U = 3 eV on Cu), with Bader's analysis of the density", "program": "our DFT code", "known_error": "In our tests on over 100 crystals, our DFT code's and VASP's mean charges of an element differed by 0.01 e in the median, and by about 0.3 e at most, in perchlorates, where our DFT code's match a calculation with all the electrons."}, "notes": ["Sites are numbered by element in the order of the structure's list, and are given only where an element's atoms differ by 0.05 e or more.", "A Bader charge is not an oxidation state: in a salt it's usually smaller, and in an alloy it also counts how the atoms share the space.", "Our own script averages the atoms' charges, and gives any maximum of the density on a bond between two like atoms of a non-metal or metalloid to those atoms.", "Electrons between the atoms, as in an electride, count as an atom's unless the density has a maximum there.", "The values leave out spin–orbit coupling.", "The remaining notes are on the crystal's structure and ground state.", "Rough estimates, from structures that learned potentials relaxed, put some other structures of this formula higher, and DFT didn't calculate them.", "Nearly all the compounds of Am from which the hull is built are copies of like elements' compounds, so a missing competing phase is likelier than usual.", "A partly filled 5f shell has several states in r²SCAN, and a calculation can end in one that is up to 0.1 eV per atom above the lowest, with another gap and another ranking of the magnetic orders. In our tests against measurement, r²SCAN bound trivalent americium too weakly, by about 0.8 eV for each Am atom, and tetravalent by 0.4. So it can make americium divalent where it really isn't.", "The ground state's moments on americium are the spins alone, without the orbital moments that spin–orbit coupling brings. In trivalent americium, the usual kind, the orbital moment cancels the spin, so americium may really have no moment.", "r²SCAN puts the filled 5f levels of americium too high and the empty ones too low, which can close a gap.", "r²SCAN+U can choose the wrong magnetic order, or give one to a crystal that really has none."], "caution": "The crystal's structure or ground state is in some doubt; see the notes after the results.", "values": {"mean_charges_e": {"La": 2.11, "Cu": 0.94, "Am": 2.18, "O": -1.3}, "charges_of_unlike_sites_e": {"O1": -1.27, "O2": -1.35, "O3": -1.25, "O4": -1.32}, "mean_basin_volumes_Å3": {"La": 17.7, "Cu": 12.4, "Am": 16.4, "O": 12.7}}, "structure": {"cell": {"a": 3.983, "c": 12.368}, "sites": [["La", "1a", 0, 0, 0], ["La", "1a", 0, 0, 0.2962], ["La", "1b", 0.5, 0.5, 0.5039], ["Cu", "1a", 0, 0, 0.6597], ["Cu", "1b", 0.5, 0.5, 0.1467], ["Am", "1b", 0.5, 0.5, 0.7941], ["O", "2c", 0.5, 0, 0.1458], ["O", "2c", 0.5, 0, 0.4014], ["O", "2c", 0.5, 0, 0.6595], ["O", "2c", 0.5, 0, 0.892]], "relaxed_in": "r²SCAN+U (U = 3 eV on Cu)", "starting_structure": "a guess, made by putting other elements into another crystal's structure, with its cell estimated from like compounds, by learned potentials and a fit to DFT's volumes"}, "ground_state": {"method": "r²SCAN+U", "program": "our DFT code", "energy_above_hull_meV_per_atom": 27, "magnetic_order": "antiferromagnetic"}, "notes_on_the_results": {"notes": ["The remaining notes are on the crystal's structure and ground state.", "The crystal comes out as a metal with its U, which suits insulators: a U favours moments, and an order of charges or orbitals that would open a gap can be missed."]}, "run_times": {"this_property": ["Our DFT code, r²SCAN+U single point with Bader charges (28 atoms, 252 k-points, spin-polarised): 6.5 min on 16 vCPUs (Intel Xeon)."]}}